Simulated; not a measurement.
{"formula": "Ba2SrIr", "space_group": "Cmcm", "property": "magnetic ground state among collinear orders", "method": {"name": "r²SCAN+rVV10", "program": "dft", "known_error": "On metals with no moment on V to Ni or in an f shell in our tests, it told rightly whether a magnet has a net moment or is an antiferromagnet in 4 of 7, gave moments to 7 of 18 that have no magnetic order, and made weak magnets' moments several times too large. Its competing phases and elements may have used any of our builds. Put on one zero, their energies agreed within 0.13 meV per atom in nine of ten, but about one magnetic run in fifty ended in another state."}, "notes": ["The moments are spins alone, and a site's is that within a sphere whose radius is about 0.4 of its atom's shortest bond.", "The values with spin–orbit coupling rest on a further run, with no atom moved and the spins started along c. All the others leave it out."], "caution": "Some of these results are doubtful; see the notes after them.", "values": {"magnetic_order": "ferromagnetic", "kind_of_order_is_decided_in_this_method": false, "net_moment_μB_per_formula_unit": 0.19, "magnetisation_T": 0.014, "site_moments_μB": {"Ir": 0.04}, "spin_polarisation_at_fermi_level_percent": -3, "with_spin_orbit": {"net_spin_moment_μB_per_formula_unit": 0.17}, "without_it_on_the_same_k_points": {"net_spin_moment_μB_per_formula_unit": 0.18}, "list_of_orders": [{"order": "parallel spins", "energy_meV_per_magnetic_atom": 0}, {"order": "no moments", "energy_meV_per_magnetic_atom": 12.5}]}, "structure": {"cell": {"a": 4.306, "b": 14.417, "c": 10.101}, "sites": [["Ba", "8f", 0, 0.1525, 0.0735], ["Sr", "4c", 0, 0.4069, 0.25], ["Ir", "4c", 0, 0.7604, 0.25]], "relaxed_in": "r²SCAN+rVV10", "starting_structure": "a calculated one from the Alexandria database"}, "ground_state": {"method": "r²SCAN+rVV10", "program": "dft", "energy_above_hull_meV_per_atom": 62}, "notes_on_the_results": {"notes": ["By their coarse meshes of k-points, the list's energies can be several meV off.", "The polarisation is averaged over about 0.1 eV, and is negative since it favours the minority spin.", "Another structure of this formula, one from Alexandria in space group Immm, lies 32 meV per atom below the crystal.", "The magnetic order is undecided, since no order with opposed spins was tried. The values are for parallel spins. DFT often gives a metal weak moments that the real one lacks, so this one's may not be real.", "This is the lowest state found from two collinear starts. The list's distances and energies, per Ir, are from rougher runs with fewer k-points, on the structure relaxed from parallel spins. With the two compared states relaxed and with the full k-points, the best other state lies 11.3 meV per Ir higher. Most of the moment lies outside the spheres of the atoms that count as magnetic, so these energies aren't couplings between those atoms' spins."]}}